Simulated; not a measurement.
{"material": "amorphous Tb₂Zr₂O₇ on GaN", "family": "amorphous insulators on GaN and silicon carbide", "design": {"channel": "GaN", "host": "Zr", "guest": "Tb", "share": 0.5, "nitrogen": 0}, "what": "one cell of amorphous Tb₂Zr₂O₇", "formula": "Tb18Zr18O63", "method": "Quenched from the melt with the learned potential PET-MAD, which also gave the vibrations, and relaxed with its cell in r²SCAN (our DFT code). The gap with vibrations is from one snapshot, so its difference from the gap at rest is noisy. A gap is at Γ. It passes over one filled level for every 20 anions, and up to as many empty ones that are spread over fewer than ten atoms. The optical permittivity is from r²SCAN in VASP.", "check_against_measurements": {"summary": "Barriers for holes were compared with 18 photoemission values from three groups, mostly of simple oxides on GaN. A change of insulator within one group's values was 0.63 eV off, against 1.03 eV for predicting no change, but among the metal oxides alone it was hardly better than predicting no change. Barriers for electrons failed the same check (1.6 eV off, no better than no change), and oxynitrides, the interface's own dipole and the other properties are unchecked.", "properties": {"barrier for holes": {"bar": "missed, with an error in a change of 0.63 eV, where 0.5 was allowed and predicting no change gives 1.03", "least_change_taken_as_resolved": "0.65 eV"}}, "failed": {"barrier for electrons": "an error in a change of 1.63 eV, against a bar of 0.50 and 1.60 for predicting no change"}}, "known_limit": "Against 12 measured cases on GaN and SiC, ten of this method's conduction edges were within about 0.8 eV, as often high as low. MgO's was about 3 eV too low, and that of an oxide of Al and Ti 1.5 eV too high. So a change in the barrier for electrons between insulators was no better than predicting none. Where our DFT code holds a lanthanide's 4f shell in the core, it uses pslibrary's PAW files with an added f projector. That projector was set by agreement with VASP, so a repeat in VASP isn't wholly independent.", "caveats": ["The learned potential treated Tb as Y. DFT has Tb with its 4f shell in the core, so the edges leave out any 4f levels.", "By our own rule, a cell is partly crystallised if its cations' strongest Bragg peak is over half a perfect crystal's. Glassy ones have 0.15 to 0.4 of it, and some lie between.", "The hybrid's gaps of these glasses can miss those of real films by about 2 eV either way. Silica's is 9.9 eV against a measured 8.9 (Afanas'ev and Stesmans, 2000), and MgO's barriers on GaN are 2.3 eV for holes and 0.1 for electrons, against a measured 1.2 and 2.8 (Supardan and colleagues, 2019)."], "quench_ps": 13.8, "partly_crystallised": false, "density_g_cm3": 6.311, "optical_permittivity_zz": 3.985, "gap_ev": {"r2scan": 4.347, "hse06": 5.381, "dielectric_dependent_pbe0": 6.143, "dielectric_dependent_pbe0_with_vibrations": 5.97}, "cations": {"Tb": {"anions_around": 6.444, "median_bond_angstrom": 2.3}, "Zr": {"anions_around": 6.0, "median_bond_angstrom": 2.099}}, "largest_force_left_ev_angstrom": 0.026, "structure_from_learned_potential": {"lattice_angstrom": [[11.285, 0.0, 0.0], [0.0, 11.285, 0.0], [0.0, 0.0, 11.285]], "sites_fractional": [["O", 0.4236, 0.132, 0.1324], ["Tb", 0.0764, 0.8266, 0.2315], ["Tb", 0.9723, 0.0708, 0.6223], ["O", 0.392, 0.8033, 0.8045], ["O", 0.6221, 0.3625, 0.1094], ["O", 0.6594, 0.8031, 0.9629], ["O", 0.8925, 0.3121, 0.9421], ["Tb", 0.8092, 0.899, 0.0669], ["O", 0.3289, 0.0788, 0.8649], ["O", 0.0967, 0.0129, 0.3225], ["Zr", 0.8754, 0.3767, 0.7774], ["O", 0.9338, 0.0045, 0.9726], ["O", 0.4024, 0.6451, 0.0959], ["O", 0.4227, 0.8744, 0.0411], ["O", 0.0521, 0.247, 0.2852], ["Tb", 0.2651, 0.7443, 0.9797], ["O", 0.6317, 0.4342, 0.5799], ["O", 0.0902, 0.089, 0.7779], ["Zr", 0.5265, 0.3527, 0.7294], ["O", 0.0368, 0.4385, 0.7475], ["O", 0.9924, 0.7047, 0.3581], ["Tb", 0.7249, 0.5178, 0.1961], ["O", 0.4105, 0.6056, 0.3508], ["O", 0.6915, 0.3031, 0.8176], ["Zr", 0.4156, 0.7657, 0.4331], ["O", 0.1858, 0.9111, 0.0871], ["O", 0.1567, 0.6627, 0.1473], ["O", 0.5124, 0.9132, 0.483], ["Zr", 0.0004, 0.6026, 0.0481], ["Zr", 0.2467, 0.1691, 0.7263], ["Tb", 0.2795, 0.534, 0.2229], ["Zr", 0.7005, 0.6345, 0.8824], ["O", 0.6633, 0.0769, 0.915], ["O", 0.7028, 0.7334, 0.2204], ["O", 0.6192, 0.5973, 0.0466], ["O", 0.3259, 0.7336, 0.5936], ["O", 0.645, 0.9629, 0.1513], ["Tb", 0.3186, 0.2315, 0.0002], ["O", 0.7361, 0.9115, 0.4225], ["O", 0.8727, 0.1411, 0.4488], ["O", 0.0994, 0.639, 0.9058], ["Zr", 0.455, 0.6481, 0.7157], ["Tb", 0.0105, 0.2996, 0.0991], ["O", 0.462, 0.3168, 0.8902], ["Zr", 0.5507, 0.7625, 0.1122], ["Zr", 0.6114, 0.972, 0.32], ["Tb", 0.6733, 0.863, 0.6069], ["O", 0.1484, 0.1631, 0.5489], ["Zr", 0.4914, 0.483, 0.4627], ["Zr", 0.8239, 0.7637, 0.3601], ["O", 0.4187, 0.4843, 0.6333], ["Tb", 0.4736, 0.4815, 0.9967], ["O", 0.3288, 0.5738, 0.855], ["O", 0.8109, 0.7355, 0.5452], ["Zr", 0.9381, 0.1022, 0.294], ["Zr", 0.2056, 0.9947, 0.4593], ["O", 0.8494, 0.1827, 0.1607], ["O", 0.3892, 0.3555, 0.3887], ["O", 0.1628, 0.864, 0.8529], ["O", 0.946, 0.7619, 0.0949], ["Zr", 0.2421, 0.8604, 0.6991], ["Tb", 0.7249, 0.2349, 0.0104], ["O", 0.7852, 0.5846, 0.3752], ["Zr", 0.1694, 0.4787, 0.8542], ["O", 0.8699, 0.4339, 0.5251], ["Tb", 0.3371, 0.9748, 0.1923], ["O", 0.569, 0.0066, 0.7043], ["Zr", 0.7553, 0.5683, 0.5685], ["Tb", 0.9795, 0.5111, 0.3726], ["O", 0.1045, 0.9097, 0.5848], ["Tb", 0.4969, 0.9642, 0.8851], ["Tb", 0.7385, 0.2856, 0.4816], ["Tb", 0.4749, 0.1014, 0.5441], ["O", 0.4792, 0.8464, 0.2699], ["O", 0.2283, 0.3065, 0.8342], ["O", 0.8405, 0.5721, 0.9715], ["O", 0.1245, 0.4416, 0.0253], ["Tb", 0.2079, 0.2768, 0.3988], ["O", 0.5608, 0.5271, 0.8223], ["O", 0.3317, 0.1021, 0.3817], ["Zr", 0.7108, 0.1205, 0.7467], ["O", 0.6225, 0.4065, 0.3491], ["O", 0.9237, 0.4784, 0.1866], ["O", 0.8616, 0.2239, 0.6811], ["O", 0.6203, 0.2126, 0.6161], ["Tb", 0.5001, 0.2765, 0.246], ["O", 0.8091, 0.9858, 0.6819], ["O", 0.2639, 0.8491, 0.3633], ["O", 0.3942, 0.2436, 0.6506], ["O", 0.7946, 0.5404, 0.7424], ["O", 0.5941, 0.1426, 0.3731], ["O", 0.6233, 0.7254, 0.7369], ["O", 0.3152, 0.0053, 0.6247], ["Zr", 0.1001, 0.0136, 0.9465], ["O", 0.1406, 0.1614, 0.0435], ["O", 0.5512, 0.6606, 0.5276], ["O", 0.1622, 0.4608, 0.3604], ["O", 0.3636, 0.382, 0.1305], ["O", 0.894, 0.9233, 0.2522]]}, "structure_after_r2scan": {"lattice_angstrom": [[11.383, 0.086, -0.216], [0.086, 11.293, 0.033], [-0.216, 0.033, 11.284]], "sites_fractional": [["O", 0.4272, 0.1295, 0.1399], ["Tb", 0.0736, 0.8256, 0.229], ["Tb", 0.9706, 0.0729, 0.6226], ["O", 0.3839, 0.7994, 0.814], ["O", 0.6218, 0.3653, 0.111], ["O", 0.6526, 0.807, 0.9623], ["O", 0.8893, 0.3117, 0.9435], ["Tb", 0.8043, 0.9071, 0.0647], ["O", 0.3346, 0.0774, 0.8625], ["O", 0.0966, 0.0099, 0.318], ["Zr", 0.8665, 0.3802, 0.7792], ["O", 0.9388, 0.0062, 0.9769], ["O", 0.4057, 0.6431, 0.0981], ["O", 0.4209, 0.8759, 0.0432], ["O", 0.0553, 0.2428, 0.2881], ["Tb", 0.262, 0.7457, 0.9816], ["O", 0.6311, 0.4301, 0.5835], ["O", 0.092, 0.0954, 0.7781], ["Zr", 0.5246, 0.3517, 0.727], ["O", 0.0273, 0.4379, 0.7539], ["O", 0.9943, 0.7054, 0.359], ["Tb", 0.7288, 0.519, 0.1963], ["O", 0.3977, 0.6064, 0.3554], ["O", 0.6904, 0.3019, 0.8182], ["Zr", 0.4207, 0.7658, 0.4322], ["O", 0.1843, 0.908, 0.0848], ["O", 0.1555, 0.6634, 0.1451], ["O", 0.5164, 0.914, 0.4839], ["Zr", 0.9982, 0.6027, 0.0461], ["Zr", 0.2478, 0.1695, 0.7249], ["Tb", 0.2773, 0.5292, 0.2201], ["Zr", 0.6961, 0.6352, 0.8785], ["O", 0.6742, 0.0707, 0.9191], ["O", 0.703, 0.7354, 0.2207], ["O", 0.6221, 0.5999, 0.0431], ["O", 0.3355, 0.7385, 0.5941], ["O", 0.6441, 0.9666, 0.1549], ["Tb", 0.3251, 0.2284, 0.9987], ["O", 0.7383, 0.9136, 0.4228], ["O", 0.8759, 0.1403, 0.4482], ["O", 0.0976, 0.6394, 0.9067], ["Zr", 0.4427, 0.6449, 0.7269], ["Tb", 0.0147, 0.2973, 0.0996], ["O", 0.4671, 0.3126, 0.8886], ["Zr", 0.5501, 0.7621, 0.1131], ["Zr", 0.6092, 0.9738, 0.3214], ["Tb", 0.6751, 0.8595, 0.6071], ["O", 0.1479, 0.1625, 0.5497], ["Zr", 0.4936, 0.4853, 0.4605], ["Zr", 0.8266, 0.7664, 0.3614], ["O", 0.4207, 0.4898, 0.6284], ["Tb", 0.4768, 0.4795, 0.9983], ["O", 0.3258, 0.5699, 0.8542], ["O", 0.813, 0.7322, 0.5462], ["Zr", 0.9388, 0.1019, 0.2947], ["Zr", 0.2044, 0.9945, 0.4587], ["O", 0.8513, 0.1829, 0.1592], ["O", 0.3939, 0.3565, 0.3842], ["O", 0.16, 0.8675, 0.8483], ["O", 0.9385, 0.7599, 0.0927], ["Zr", 0.2429, 0.8625, 0.6998], ["Tb", 0.7236, 0.238, 0.0099], ["O", 0.7924, 0.5874, 0.3717], ["Zr", 0.164, 0.4773, 0.8569], ["O", 0.8662, 0.4307, 0.5225], ["Tb", 0.3346, 0.9741, 0.1938], ["O", 0.5722, 0.0049, 0.7068], ["Zr", 0.7505, 0.5665, 0.5567], ["Tb", 0.982, 0.5107, 0.376], ["O", 0.1053, 0.9119, 0.5819], ["Tb", 0.5042, 0.9563, 0.8866], ["Tb", 0.738, 0.2804, 0.4895], ["Tb", 0.473, 0.1009, 0.5448], ["O", 0.481, 0.8447, 0.2706], ["O", 0.2294, 0.3082, 0.8321], ["O", 0.8415, 0.5687, 0.9615], ["O", 0.1236, 0.4414, 0.0273], ["Tb", 0.2138, 0.2775, 0.4046], ["O", 0.56, 0.5245, 0.8241], ["O", 0.3282, 0.1022, 0.3849], ["Zr", 0.7113, 0.1171, 0.7498], ["O", 0.6257, 0.4132, 0.3513], ["O", 0.9265, 0.4799, 0.1855], ["O", 0.8539, 0.226, 0.6797], ["O", 0.6147, 0.2115, 0.6208], ["Tb", 0.5048, 0.2784, 0.2466], ["O", 0.8099, 0.986, 0.6828], ["O", 0.2682, 0.8528, 0.364], ["O", 0.3873, 0.2474, 0.6455], ["O", 0.7854, 0.5436, 0.7364], ["O", 0.5949, 0.1437, 0.3788], ["O", 0.6058, 0.729, 0.7373], ["O", 0.316, 0.0046, 0.6262], ["Zr", 0.1008, 0.0152, 0.9454], ["O", 0.148, 0.1607, 0.043], ["O", 0.5695, 0.6579, 0.5051], ["O", 0.1637, 0.4596, 0.3576], ["O", 0.366, 0.3803, 0.1259], ["O", 0.893, 0.9228, 0.2529]]}, "run_times": ["r²SCAN and HSE06 on the channel's crystal in our DFT code (4 atoms): 11 s on 16 vCPUs (Intel Xeon).", "melt, quench and vibrations of the glass with PET-MAD, 6 runs (99 atoms): 1,735 to 2,112 s each on 4 vCPUs (AMD EPYC).", "r²SCAN relaxation of the glass in our DFT code, 6 runs (99 atoms): 148 to 785 s each on 16 vCPUs (AMD EPYC).", "levels of the glass in our DFT code, once with HSE06 and twice with dielectric-dependent PBE0, 6 runs (99 atoms): 229 to 512 s each on 16 vCPUs (AMD EPYC, Intel Xeon).", "melt and quench of the insulator on the channel with PET-MAD, 10 runs (276 atoms): 884 to 5,832 s each on 16 vCPUs (AMD EPYC, Intel Xeon).", "r²SCAN relaxation of the stack in our DFT code, 10 runs (366 atoms): 311 to 855 s each on 16 vCPUs (AMD EPYC, Intel Xeon)."]}